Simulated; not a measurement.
{"formula": "Ba3MnSn2O9", "space_group": "P-3m1", "property": "refractive index and optical absorption", "method": {"name": "r²SCAN+U by independent particles, moved to HSE06's gap, without excitons, local fields, phonons or spin–orbit coupling", "program": "dft", "known_error": "We have no test on magnets, and in our tests on 54 other crystals with direct gaps over 1.2 eV, it missed the refractive index measured below the gap by 3% on average."}, "notes": ["In a magnet one shift for all transitions is crude, and those within an ion's own shell, which colour many such crystals, are missing.", "The onsets share the error of HSE06's gap. In our tests on 44 magnetic insulators of 3d metals, HSE06 missed the measured gap, mostly an edge of absorption, by 0.7 eV on average, and was usually too wide.", "The remaining notes are on the crystal's structure and ground state.", "In our tests on oxides, the gap in r²SCAN with a U missed measured ones by 0.5 eV on average, and was about as often too wide as too narrow.", "r²SCAN+U can choose the wrong magnetic order, or give one to a crystal that really has none."], "caution": "Some of these results are doubtful; see the notes after them.", "values": {"refractive_index_at_long_wavelengths": 2.23, "electronic_permittivity": 4.97, "refractive_index_at_589_nm": 2.38, "refractive_index_at_589_nm_by_polarisation": {"across c": 2.39, "along c": 2.37}, "birefringence_at_long_wavelengths": 0.005, "birefringence_at_589_nm": 0.019, "abbe_number": null, "onset_of_direct_absorption_at_1_per_μm_eV": 2.68, "onset_above_band_gap_eV": 0.55, "onset_of_direct_absorption_at_10_per_μm_eV": 2.98, "direct_absorption_at_589_nm_per_μm": 0, "efficiency_of_an_ideal_solar_cell_0.5_μm_thick_by_direct_absorption_percent": 8.5}, "structure": {"cell": {"a": 5.736, "c": 7.024}, "sites": [["Ba", "1a", 0, 0, 0], ["Ba", "2d", "1/3", "2/3", 0.337], ["Mn", "1b", 0, 0, 0.5], ["Sn", "2d", "1/3", "2/3", 0.8272], ["O", "3e", 0.5, 0, 0], ["O", "6i", 0.1606, 0.8394, 0.6597]], "relaxed_in": "r²SCAN+U (U = 1.7 eV on Mn)", "starting_structure": "a calculated one from the Alexandria database"}, "ground_state": {"method": "r²SCAN+U", "program": "dft", "energy_above_hull_meV_per_atom": 49, "magnetic_order": "antiferromagnetic"}, "notes_on_the_results": {"notes": ["Every transition is moved up by 0.95 eV, which makes the least direct gap 2.37 eV, as in HSE06. The band gap in HSE06 is 2.13 eV, and without phonons nothing is absorbed between the two.", "The transition across r²SCAN+U's least direct gap is forbidden or nearly so: its Kane energy 2|p|²/m is under 0.01 eV. The first transition at that point whose mean Kane energy is 1 eV or more lies 2.55 eV higher.", "Direct absorption that is under 1 per μm, but can still matter in a thick piece, begins at the least direct gap of 2.37 eV.", "Some polarisation reaches 1 per μm at 2.58 eV, and at 2.73 eV all of them do, a spread of 0.15 eV. By axis, it is first reached at 2.65 eV across c and 2.73 eV along c.", "Up to 9 eV, the mean ε₂, smoothed, has peaks of 3.8 at 3.3 eV and 5.1 at 5.1 eV.", "The mean index rises by 0.1982 from 656 to 486 nm, for an Abbe number of 7.0, which doesn't count, since the crystal absorbs at or near those wavelengths.", "Sunlight (AM1.5G) offers 11.8 mA/cm² above the band gap of 2.13 eV, of which a film 500 nm thick on a mirror, with no reflection at its front, absorbs 5.1 by direct transitions. With only the radiative loss of a perfect absorber with that gap, a film's efficiency would be 8.5%.", "The order of its spins splits polarisations that the given structure makes alike, so the spread of the onsets is unsure, and the birefringence may owe something to that order."]}, "run_times": {"this_property": ["HSE06 single point with band energies (30 atoms, 18 k-points, bands at 8 k-points, spin-polarised): 68 s on 16 vCPUs (AMD EPYC).", "r²SCAN+U single point with independent-particle optics, 2 runs (30 atoms, 144 k-points, spin-polarised): 1.9 min (1 k-point for the optics, 79 empty bands) and 3.0 h (127 empty bands) on 16 vCPUs (AMD EPYC).", "Together these used 48 vCPU-hours."]}}